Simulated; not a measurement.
{"formula": "Lu2CuGe4O12", "space_group": "P-1", "property": "magnetic ground state among collinear orders", "method": {"name": "r²SCAN+U (U = 3 eV on Cu)", "program": "dft", "known_error": "It can choose the wrong order, or give one to a crystal that really has none, and on three antiferromagnets of divalent Cu in our tests, r²SCAN with a U made the strongest coupling 1.3 to 1.9 times the measured one. Its competing phases and elements may have used any of our builds. Put on one zero, their energies agreed within 0.13 meV per atom in nine of ten, but about one magnetic run in fifty ended in another state."}, "notes": ["The moments are spins alone, and a site's is that within a sphere whose radius is about 0.4 of its atom's shortest bond.", "A label such as O3 counts that element's sites, in the structure's order.", "In our tests on ten oxides and oxychlorides of divalent Cu, the gap in r²SCAN with a U missed measured ones by 0.4 eV on average, and was from 1.0 too narrow to 0.4 too wide."], "caution": "Some of these results are doubtful; see the notes after them.", "values": {"magnetic_order": "ferromagnetic", "kind_of_order_is_decided_in_this_method": false, "net_moment_μB_per_formula_unit": 1.0, "magnetisation_T": 0.048, "site_moments_μB": {"Cu": 0.74, "O3": 0.05, "O4": 0.05}, "list_of_orders": [{"order": "spins opposed in all of the Cu–Cu pairs at 4.93 Å, none at 7.09 Å and none at 7.82 Å", "energy_meV_per_magnetic_atom": -0.1}, {"order": "spins opposed in all of the Cu–Cu pairs at 4.93 Å, none at 7.09 Å and all at 7.82 Å", "energy_meV_per_magnetic_atom": -0.1}, {"order": "spins opposed in none of the Cu–Cu pairs at 4.93 Å, all at 7.09 Å and none at 7.82 Å", "energy_meV_per_magnetic_atom": -0.1}, {"order": "spins opposed in none of the Cu–Cu pairs at 4.93 Å, all at 7.09 Å and all at 7.82 Å", "energy_meV_per_magnetic_atom": -0.1}, {"order": "parallel spins", "energy_meV_per_magnetic_atom": 0}]}, "structure": {"cell": {"a": 4.928, "b": 7.091, "c": 7.817, "alpha": 66.69, "beta": 87.38, "gamma": 77.64}, "sites": [["Lu", "2i", 0.0455, 0.769, 0.4528], ["Cu", "1a", 0, 0, 0], ["Ge", "2i", 0.4189, 0.3806, 0.792], ["Ge", "2i", 0.4608, 0.1632, 0.2254], ["O", "2i", 0.2154, 0.4248, 0.6003], ["O", "2i", 0.224, 0.0653, 0.3913], ["O", "2i", 0.2487, 0.013, 0.795], ["O", "2i", 0.2535, 0.7743, 0.1964], ["O", "2i", 0.2673, 0.2994, 0.0101], ["O", "2i", 0.4075, 0.6573, 0.7127]], "relaxed_in": "r²SCAN+U (U = 3 eV on Cu)", "starting_structure": "a calculated one from the Materials Project"}, "ground_state": {"method": "r²SCAN+U", "program": "dft", "energy_above_hull_meV_per_atom": 25}, "notes_on_the_results": {"notes": ["By their coarse meshes of k-points, the list's energies can be several meV off.", "The lowest orders that were compared lie within 1 meV per magnetic atom of each other, so in this method the crystal would order only below about 10 K, if at all, unless other pairs of spins couple more strongly.", "The magnetic order is undecided, since the lowest states are too close to rank with confidence. One of them has opposed spins and no net moment, and the values are for another.", "No state is clearly lower than this one, of those found from nine collinear starts. The list's distances and energies, per Cu, are from rougher runs with fewer k-points, on the structure relaxed from parallel spins. With the full k-points, and relaxed only where that promised a gain, the best other state lies 0.1 meV per Cu lower. That is so slight that parallel spins are shown by convention. The gap depends on the order: in r²SCAN+U and on the same k-points, another state, with opposed spins and no net moment, has a gap that is 0.11 eV wider. The list leaves out further states, from −0.1 up.", "The electrons with a U may settle in several states, and this is the lowest that a search found in this cell."]}}